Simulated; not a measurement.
{"formula": "La2ZnTiO6", "space_group": "R-3", "property": "band gap under pressure", "method": {"name": "r²SCAN, from cells of slightly less and more volume with the shape and atoms relaxed, at 0 K", "program": "dft", "known_error": "In our tests of r²SCAN on nine mostly stiff crystals without moments, the gap's dE/d ln V was on average 1.0 eV from the measured one and its dE/dP 7 meV per GPa, though a soft crystal's error per GPa can be many times that."}, "notes": ["The remaining notes are on the crystal's structure and ground state.", "In a wide-gap oxide of Ti, V, Nb, Ta, Mo or W, the gap in r²SCAN is typically 0 to 15% below the measured edge of absorption, by our tests."], "caution": "Some of these results are doubtful; see the notes after them.", "structure": {"cell": {"a": 5.623, "c": 13.456}, "sites": [["La", "6c", 0, 0, 0.2498], ["Zn", "3a", 0, 0, 0], ["Ti", "3b", 0, 0, 0.5], ["O", "18f", 0.0134, 0.432, 0.2485]], "relaxed_in": "r²SCAN", "starting_structure": "a calculated one from the Alexandria database"}, "values": {"gap_slope_with_pressure_meV_per_GPa": -4.6, "gap_slope_with_log_volume_eV": 0.78, "least_direct_gap_slope_with_log_volume_eV": 0.98, "hydrostatic_bulk_modulus_GPa": 171}, "ground_state": {"method": "r²SCAN", "program": "dft", "energy_above_hull_meV_per_atom": 10, "band_gap_eV": 3.45, "magnetic_order": "none"}, "notes_on_the_results": {"notes": ["With 2% less and more volume (steps of 0.02 in ln V), and the shape and atoms relaxed, the pressure changes by +3.57 and −3.25 GPa, which is a bulk modulus of 171 GPa. Each 1% of volume changes a by 0.30% and c by 0.40%.", "The r²SCAN gap changes by −17 meV when squeezed and by +14 meV when stretched, so dE/d ln V is 0.78 eV and dE/dP is −4.6 meV per GPa.", "The least direct gap changes by −22 meV when squeezed and by +18 meV when stretched, so its dE/d ln V is 0.98 eV and its dE/dP is −5.8 meV per GPa.", "Its elastic constants didn't settle whether the structure is mechanically stable, and these results are for it with its symmetry kept.", "A slope of under 1 eV in the volume is within the method's error, so even its sign is unsure.", "The remaining notes are on the crystal's structure and ground state.", "The crystal lies 10 meV per atom above another structure of this formula, a measured one (COD 2100561) in space group P2_1/c."]}, "run_times": {"this_property": ["r²SCAN relaxation in a fixed cell, 5 runs (10 atoms, 7×7×7 k-mesh): from 5 s to 11 s (both of those: 1 step) on 16 vCPUs, summing to 45 s.", "r²SCAN single point with band energies, 3 runs (10 atoms, bands at 48 k-points): from 9 s (4×4×4 k-mesh) to 10 s (80 k-points) on 4 vCPUs (Intel Xeon), summing to 28 s.", "Together these used 14 vCPU-minutes."]}}